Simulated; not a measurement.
{"formula": "C6H10CuLi2O11", "space_group": "P-1", "property": "band gap", "method": {"name": "HSE06, without phonons or spin–orbit coupling", "program": "dft", "known_error": "In our tests on nine magnetic oxides of copper, HSE06's gap was always wider than the measured one, by 1.4 eV on average."}, "notes": ["The least direct gap is taken within one spin.", "HSE06's band edges were sought on its k-mesh, at points where the ground state's bands lie at or near their edges, and where its own levels pointed to a narrower gap. So a place that symmetry doesn't fix is usually taken from those bands, and is only rough.", "Excitations within a partly filled d shell can absorb light far below this gap.", "Coordinates of k are in the reciprocal axes of the conventional cell.", "The remaining notes are on the crystal's structure and ground state.", "r²SCAN binds monovalent Cu in oxides too weakly against divalent Cu and the metal, by about 0.1 eV for each Cu atom in our test against measurement. So it makes Cu₂O unstable against CuO and Cu, though the real one is stable.", "r²SCAN+rVV10 can choose the wrong magnetic order, or give one to a crystal that really has none."], "caution": "The crystal's structure or ground state is in some doubt; see the notes after the results.", "structure": {"cell": {"a": 6.578, "b": 8.73, "c": 10.64, "alpha": 79.41, "beta": 73.54, "gamma": 69.71}, "sites": [["Li", "2i", 0.0159, 0.3448, 0.0613], ["Li", "2i", 0.2091, -0.0013, 0.5025], ["Cu", "2i", 0.2922, 0.3244, 0.5169], ["H", "2i", 0.098, 0.0464, 0.2978], ["H", "2i", 0.1231, 0.8568, 0.3267], ["H", "2i", 0.1616, 0.7543, 0.0808], ["H", "2i", 0.1949, 0.849, 0.9368], ["H", "2i", 0.2864, 0.4673, 0.1159], ["H", "2i", 0.2611, 0.6757, 0.6028], ["H", "2i", 0.3093, 0.8042, 0.6688], ["H", "2i", 0.3203, 0.1346, 0.9145], ["H", "2i", 0.4992, 0.3713, 0.1997], ["H", "2i", 0.4589, 0.8388, 0.2186], ["C", "2i", 0.225, 0.281, 0.2709], ["C", "2i", 0.2372, 0.5626, 0.2976], ["C", "2i", 0.248, 0.3597, 0.7893], ["C", "2i", 0.3176, 0.4215, 0.2131], ["C", "2i", 0.3275, 0.0657, 0.7308], ["C", "2i", 0.3618, 0.1767, 0.8106], ["O", "2i", 0.0898, 0.9578, 0.3688], ["O", "2i", 0.1223, 0.7738, 0.9959], ["O", "2i", 0.1548, 0.2218, 0.1995], ["O", "2i", 0.1665, 0.4374, 0.8893], ["O", "2i", 0.1872, 0.7048, 0.2402], ["O", "2i", 0.2257, 0.2243, 0.3898], ["O", "2i", 0.2251, 0.5376, 0.4203], ["O", "2i", 0.2455, 0.4303, 0.6736], ["O", "2i", 0.3046, 0.9314, 0.7837], ["O", "2i", 0.3354, 0.1072, 0.6082], ["O", "2i", 0.3315, 0.761, 0.585]], "relaxed_in": "r²SCAN+rVV10", "starting_structure": "a measured one from the Crystallography Open Database"}, "values": {"band_gap_eV": 4.48, "gap_type": "between opposite spins", "valence_top_at": "zone-boundary point k = (0.5, 0, 0.5)", "conduction_bottom_at": "near k = (−0.09, 0.22, 0.14)", "least_direct_gap_eV": 4.83, "least_direct_gap_at": "near k = (−0.09, 0.22, 0.14)", "sizes_of_the_largest_moments_within_atomic_spheres_μB": {"Cu": 0.77}}, "ground_state": {"method": "r²SCAN+rVV10", "program": "dft", "energy_above_hull_meV_per_atom": 74, "band_gap_eV": 2.02, "magnetic_order": "ferromagnetic", "kind_of_order_is_decided_in_this_method": false}, "notes_on_the_results": {"notes": ["The valence top is in the majority spin, and the conduction bottom in the other.", "The remaining notes are on the crystal's structure and ground state.", "Its volume ends 6% smaller than in the measured structure from which it began.", "The magnetic order is undecided, since the lowest states are too close to rank with confidence."]}, "run_times": {"this_property": ["HSE06 single point with band energies (60 atoms, 18 k-points, bands at 9 k-points, spin-polarised): 65 s on 32 vCPUs (AMD EPYC)."]}}